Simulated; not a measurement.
{"formula": "Rb2Mg3SnAs4", "space_group": "Cm", "property": "Bader charges", "method": {"name": "r²SCAN+rVV10, with Bader's analysis of the density", "program": "our DFT code", "known_error": "In our tests on over 100 crystals, our DFT code's and VASP's mean charges of an element differed by 0.01 e in the median, and by about 0.3 e at most, in perchlorates, where our DFT code's match a calculation with all the electrons."}, "notes": ["Sites are numbered by element in the order of the structure's list, and are given only where an element's atoms differ by 0.05 e or more.", "A Bader charge is not an oxidation state: in a salt it's usually smaller, and in an alloy it also counts how the atoms share the space.", "Our own script averages the atoms' charges, and gives any maximum of the density on a bond between two like atoms of a non-metal or metalloid to those atoms.", "Electrons between the atoms, as in an electride, count as an atom's unless the density has a maximum there.", "The values leave out spin–orbit coupling."], "caution": "The crystal's structure or ground state is in some doubt; see the notes after the results.", "structure": {"cell": {"a": 18.457, "b": 4.397, "c": 7.634, "beta": 114.41}, "sites": [["Rb", "2a", 0, 0, 0], ["Rb", "2a", 0.4961, 0, 0.4916], ["Mg", "2a", 0.1791, 0, 0.5224], ["Mg", "2a", 0.293, 0, 0.9707], ["Mg", "2a", 0.6771, 0, 0.9968], ["Sn", "2a", 0.8017, 0, 0.4521], ["As", "2a", 0.1357, 0, 0.8017], ["As", "2a", 0.3503, 0, 0.6848], ["As", "2a", 0.6459, 0, 0.3092], ["As", "2a", 0.8503, 0, 0.1758]], "relaxed_in": "r²SCAN+rVV10", "starting_structure": "a calculated one, made by putting other elements into a structure from the Materials Project or the Crystallography Open Database and relaxing it with the learned potential PET-OMat"}, "values": {"mean_charges_e": {"Rb": 0.76, "Mg": 1.59, "Sn": 0.7, "As": -1.74}, "charges_of_unlike_sites_e": {"As1": -2.29, "As2": -1.29, "As3": -1.72, "As4": -1.67}, "mean_basin_volumes_Å3": {"Rb": 29.2, "Mg": 7.2, "Sn": 25.7, "As": 44.1}}, "ground_state": {"method": "r²SCAN+rVV10", "program": "our DFT code", "energy_above_hull_meV_per_atom": 0, "magnetic_order": "none"}, "notes_on_the_results": {"notes": ["The remaining notes are on the crystal's structure and ground state.", "The ground state's bands, in r²SCAN+rVV10, touch or overlap only slightly, and that functional can close a real gap."]}, "run_times": {"this_property": ["Our DFT code, r²SCAN+rVV10 single point with Bader charges (10 atoms, 405 k-points): 21 s on 16 vCPUs (AMD EPYC)."]}}